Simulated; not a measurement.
{"material": "amorphous Al₆₉Ge₁₄Si₉B₈ oxide", "nominal_atomic_percent": {"Al": 26.39, "B": 3.06, "Ge": 5.35, "O": 61.76, "Si": 3.44}, "how_its_cells_were_made": "The learned potential PET-MAD-S 1.6 cooled 6 melts of about 102 atoms (starting temperature 3300 to 3700 K) at 90 to 100 K/ps, with its pressure corrected to DFT's, to 45% of their starting temperature, and then to 300 K in a few ps. VASP, in r²SCAN+rVV10 without spin, then relaxed each glass's atoms and volume at 0 K. Springs kept the hot anions from pairing. So fast a quench leaves more disorder than a real glass has, and the composition may really crystallise or unmix.", "cell": "Number 5 of 6. One cell's values scatter about the glass's.", "atoms_in_the_cell": {"Al": 26, "B": 4, "Ge": 5, "O": 61, "Si": 3}, "structure": {"method": "A learned potential's quench, last relaxed in r²SCAN+rVV10 by our DFT code.", "cubic_cell_side_angstrom": 10.556, "positions_angstrom": {"Al": [[8.84, 7.37, 5.95], [5.37, 4.05, 3.92], [7.1, 10.52, 2.92], [9.33, 9.23, 1.21], [7.62, 4.95, 6.29], [2.28, 4.77, 3.41], [5.21, 2.02, 9.81], [0.11, 8.86, 7.15], [5.32, 4.44, 8.19], [3.41, 9.49, 3.24], [9.27, 4.34, 2.14], [7.88, 2.51, 8.22], [0.42, 1.09, 0.07], [4.63, 9.36, 8.87], [3.74, 1.43, 7.6], [8.83, 7.53, 3.24], [4.43, 4.39, 0.87], [4.26, 1.45, 2.26], [3.11, 9.08, 6.3], [5.98, 7.53, 7.15], [6.71, 5.94, 2.05], [5.6, 6.38, 9.94], [0.71, 6.63, 1.63], [1.32, 7.65, 4.53], [2.46, 3.83, 8.01], [1.08, 0.06, 2.82]], "B": [[10.32, 3.28, 7.28], [1.7, 10.49, 8.58], [6.26, 7.06, 4.44], [7.11, 8.14, 10.43]], "Ge": [[3.64, 6.08, 5.68], [3.24, 7.78, 0.64], [5.15, 0.8, 4.82], [7.65, 10.27, 6.43], [0.13, 2.58, 4.43]], "O": [[4.23, 6.28, 0.47], [3.68, 4.99, 7.11], [0.95, 2.46, 1.01], [6.99, 6.83, 0.49], [9.46, 3.4, 3.53], [4.82, 2.33, 3.77], [0.73, 4.4, 7.44], [9.07, 9.18, 6.38], [6.92, 3.88, 7.56], [6.48, 9.23, 7.09], [0.25, 4.91, 1.24], [1.65, 9.05, 3.4], [1.37, 8.83, 6.0], [1.67, 7.17, 0.36], [0.17, 10.33, 1.3], [4.53, 2.42, 0.83], [1.62, 3.38, 4.11], [1.53, 6.34, 3.15], [7.46, 1.13, 1.7], [5.85, 6.92, 3.19], [3.84, 4.96, 4.3], [6.66, 4.48, 4.93], [3.19, 7.64, 5.02], [1.54, 6.01, 5.65], [6.95, 0.22, 4.76], [8.0, 1.13, 7.23], [9.93, 7.69, 1.8], [5.3, 0.07, 2.89], [10.23, 2.58, 6.13], [8.37, 5.83, 2.62], [2.77, 4.3, 1.7], [7.58, 6.64, 6.96], [0.58, 9.71, 8.53], [2.14, 4.16, 9.76], [5.64, 4.52, 2.2], [2.34, 2.37, 7.18], [8.23, 9.21, 2.66], [9.29, 1.3, 10.3], [4.38, 2.96, 8.53], [2.79, 0.54, 2.51], [3.4, 8.98, 9.99], [8.15, 8.95, 10.5], [10.29, 7.1, 7.24], [5.05, 1.42, 6.4], [6.99, 2.13, 9.77], [4.28, 8.33, 7.42], [5.45, 6.8, 5.57], [10.03, 7.5, 4.55], [7.56, 7.53, 4.62], [5.97, 8.3, 9.66], [5.54, 6.2, 8.24], [3.94, 8.38, 2.08], [3.89, 10.06, 4.91], [9.37, 5.24, 5.89], [2.76, 10.38, 7.62], [5.54, 4.54, 10.03], [8.33, 3.54, 0.95], [4.82, 0.55, 8.98], [9.47, 3.2, 8.3], [0.17, 0.91, 3.98], [1.77, 0.88, 9.53]], "Si": [[0.23, 5.69, 6.55], [8.08, 2.03, 0.51], [1.49, 3.91, 0.65]]}}, "density": {"method": "The volume that VASP's r²SCAN+rVV10 gave after the learned potential's quench.", "known_error": "It was 4% from the measured density (root mean square) in 45 oxide glasses and dense films.", "g_per_cm3": 3.06}, "thermal_conductivity": {"method": "Calculated by the harmonic theory of Allen and Feldman, in r²SCAN+rVV10 without spin, by our plane-wave PAW DFT code. That relaxed the cell's atoms again at its volume, to 0.003 eV/Å, and found its force constants by perturbation theory, at 500 eV and Γ. They were interpolated to 4×4×4 wavevectors, with the long-ranged forces of the Born charges. A mode's diffusivity sums its couplings to the others by the heat flux, and we gave that sum's delta function a Gaussian's standard deviation of 1.5 meV, which is four spacings of the lower half of the modes. The modes have Bose–Einstein statistics, and the structure is frozen at every temperature. Anharmonicity, the long free paths of sound waves, any electrons' heat and a film's interfaces are left out.", "known_error": "It usually reads low, and it failed its check on films. For about 55 bulk oxide glasses at room temperature, it gave a median 0.8 of the measured value, and 0.65 to 1.1 for eight in ten. About a quarter of those were measured as diffusivities, which we multiplied by our own heat capacities. For 19 oxide and nitride films the median was 0.8 too, but that range was 0.5 to 1.6, and it predicted the changes between one laboratory's films no better than assuming none. In–Zn and In–Ga–Zn oxides read 0.45 to 0.75, and no oxide of Hf or Zr could be checked. Other temperatures are nearly unchecked, and the cold values can be much lower still, as Si₃N₄'s was at 100 K.", "at_300_k_w_per_m_k": 1.07, "along_x_y_and_z_at_300_k_w_per_m_k": [1.13, 1.07, 0.995], "by_temperature_w_per_m_k": {"100 K": 0.462, "150 K": 0.687, "200 K": 0.854, "250 K": 0.977, "300 K": 1.07, "400 K": 1.18, "500 K": 1.25, "600 K": 1.29}}, "dielectric_response": {"method": "Perturbation theory in r²SCAN+rVV10 by our DFT code, on a shifted 2×2×2 mesh, with the ions' part from the harmonic modes at Γ. One soft mode can dominate that part in a cell.", "known_error": "These weren't themselves checked against measurements. In 356 oxide cells both constants were a median 2% above those of a method in VASP, whose static constant erred by about 25% against measured oxides. That one was 1.6 to 1.8 times too high for five of nine films with much La or Zr, and only 0.4 to 0.6 of the four highest measured constants, those of Nb₂O₅, SrTa₂O₆, LaLuO₃ and a bismuth borate.", "electronic_dielectric_constant": 2.66, "static_dielectric_constant": 6.97, "mean_born_charges_e": {"Al": 2.78, "B": 2.19, "Ge": 3.31, "O": -1.75, "Si": 3.17}}, "run_times": ["r²SCAN+rVV10 relaxation, perturbation theory with a field and Allen–Feldman sums in our DFT code (99 atoms): 366 s on 16 vCPUs (AMD EPYC)."]}